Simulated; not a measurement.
{"formula": "Na2Pt3O8", "space_group": "C2/m", "property": "relaxed structure and formation energy", "method": {"name": "r²SCAN", "program": "our DFT code", "known_error": "On oxides and halides in our tests, it missed measured formation enthalpies by 0.07 eV per atom and volumes by 1% on average. Its competing phases and elements may have used any of our builds. Put on one zero, their energies agreed within 0.13 meV per atom in nine of ten, but about one magnetic run in fifty ended in another state."}, "notes": ["A learned potential took the relaxation's first steps, and DFT finished it. No distortion of lower symmetry was looked for, except any that an order of spins or orbitals brings, so the crystal may be unstable against one.", "The values with spin–orbit coupling rest on a further run, with no atom moved and the spins started along c. All the others leave it out. In our tests on six compounds, our DFT code and VASP differed by 0.01 eV per atom on average in the coupling's effect on the formation energy.", "The hull is built from a list of measured and predicted phases of these elements, in the same method. Most of those were relaxed by a learned potential and then loosely by DFT, which in a few left the potential's cell as it was.", "In our tests the cohesive energies of 22 transition metals missed by 0.4 eV per atom on average, and a compound carries its elements' errors in proportion.", "A label such as Pt1 counts that element's sites, in the structure's order.", "The formation energy is relative to bcc Na, fcc Pt and O₂ molecules.", "Our list of phases has no other structure of this formula, so none was compared.", "Its two gaps alone don't show whether spin–orbit coupling has inverted the bands.", "r²SCAN can choose the wrong magnetic order, or give one to a crystal that really has none."], "caution": "Some of these results are doubtful; see the notes after them.", "values": {"formation_energy_eV_per_atom": -0.893, "energy_above_hull_meV_per_atom": 14, "cohesive_energy_eV_per_atom": 4.12, "band_gap_eV": 0.09, "gap_is_direct": true, "least_direct_gap_eV": 0.09, "density_g_per_cm3": 7.4, "volume_Å3_per_atom": 13.11, "magnetic_order": "ferromagnetic", "kind_of_order_is_decided_in_this_method": false, "net_moment_μB_per_formula_unit": 2.0, "formation_energy_with_spin_orbit_eV_per_atom": -0.918, "band_gap_with_spin_orbit_eV": 0.08, "dimensions_of_bonding": 3, "is_polar": false, "nearest_neighbours_Å": {"Pt–O": 1.96, "Na–O": 2.32}, "neighbours": {"Na": "6 O at 2.32 to 2.53 Å [NaO₆ trigonal prism]", "Pt1": "6 O (4 at 1.98 and 2 at 2.03 Å) [PtO₆ octahedron, angles 81 to 99°]", "Pt2": "6 O (2 at 1.96, 2 at 1.98 and 2 at 2.06 Å) [PtO₆ octahedron, angles 79 to 101°]", "O1": "3 Pt (1 at 2.03 and 2 at 2.06 Å) and 1 Na at 2.53 Å", "O2": "2 Pt at 1.96 Å (101° apart) and 1 Na at 2.35 Å", "O3": "2 Pt at 1.98 Å (101° apart) and 2 Na at 2.32 and 2.51 Å"}, "shortest_distances_of_other_pairs_Å": {"Pt–Pt": 3.01, "Na–Pt": 3.43, "Na–Na": 3.63}, "lowest_mixture_of_other_formulas": [{"formula": "PtO2", "space_group": "Pnnm", "share_of_atoms": 0.462, "formation_energy_eV_per_atom": -0.625, "structure_is_from": "the Materials Project"}, {"formula": "Na2PtO3", "space_group": "Fddd", "share_of_atoms": 0.462, "formation_energy_eV_per_atom": -1.335, "structure_is_from": "the Materials Project"}, {"formula": "O2", "space_group": "C2/m", "share_of_atoms": 0.077, "formation_energy_eV_per_atom": -0.028, "structure_is_from": "the Materials Project"}], "energy_above_that_mixture_meV_per_atom": 14}, "structure": {"cell": {"a": 11.172, "b": 6.182, "c": 5.235, "beta": 109.51}, "sites": [["Na", "4i", 0.2791, 0, 0.849], ["Pt", "2a", 0, 0, 0], ["Pt", "4h", 0, 0.2563, 0.5], ["O", "4i", 0.0957, 0, 0.4058], ["O", "4i", 0.4, 0, 0.5568], ["O", "8j", 0.0991, 0.2239, 0.8891]], "relaxed_in": "r²SCAN", "before_relaxation": {"source": "a calculated one from the Alexandria database", "space_group": "C2/m", "cell": {"a": 11.307, "b": 6.284, "c": 5.324, "beta": 109.01}, "sites": [["Na", "4i", 0.2816, 0, 0.8543], ["Pt", "2a", 0, 0, 0], ["Pt", "4h", 0, 0.2558, 0.5], ["O", "4i", 0.0951, 0, 0.4034], ["O", "4i", 0.4003, 0, 0.5577], ["O", "8j", 0.0989, 0.2228, 0.886]]}}, "notes_on_the_results": {"notes": ["Another state ties with parallel spins, which are shown by convention.", "Through its 6 O, Na shares edges with 2 Na and 3 Pt, and corners with 7 Pt. Through its 6 O, Pt1 shares edges with 2 Na and 4 Pt, and corners with 6 Na. Through its 6 O, Pt2 shares edges with 2 Na and 4 Pt, and corners with 4 Na.", "The relaxed crystal is itself among the listed phases, one from Alexandria.", "The magnetic order is undecided, since the lowest states are too close to rank with confidence.", "The band gap is direct, at a point near k = (1, 0.37, −0.5). Both edges of the gap belong to the minority spin. Here k is in the reciprocal axes of the conventional cell.", "In r²SCAN, a gap as narrow as this crystal's is often half the real one, or less."]}, "run_times": {"relaxation_and_ground_state": ["The learned potential PET-MAD, first guess at the structure, which DFT may not use (13 atoms): 16 s on 4 vCPUs (AMD EPYC).", "Our DFT code, r²SCAN single point, 6 runs (13 atoms): from 6 s (120 k-points, light settings) to 22 s (120 k-points, spin-polarised, light settings) on 4 vCPUs, summing to 69 s.", "Our DFT code, r²SCAN single point, 16 runs (spin-polarised): from 6 s (13 atoms, 144 k-points, light settings) to 17 s (13 atoms, 512 k-points) on 16 vCPUs, summing to 3.0 min.", "Our DFT code, r²SCAN relaxation (13 atoms, 120 k-points, spin-polarised, 5 steps): 11 s on 16 vCPUs (AMD EPYC).", "Our DFT code, r²SCAN single point with band energies, 4 runs (13 atoms, spin-polarised): from 8 s (189 k-points, bands at 19 k-points) to 29 s (216 k-points, bands at 400 k-points) on 16 vCPUs (AMD EPYC), summing to 60 s.", "Our DFT code, r²SCAN+SOC single point with band energies, 2 runs (13 atoms, 189 k-points): 24 s (bands at 19 k-points) and 25 s (with a search for the band edges over many further k-points) on 16 vCPUs (AMD EPYC).", "Together these used 86 vCPU-minutes."]}}